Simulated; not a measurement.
{"formula": "Ni2PdSe6", "space_group": "C2/m", "property": "electric field gradients and quadrupole couplings", "method": {"name": "r²SCAN+rVV10", "program": "our DFT code", "known_error": "In our tests on 74 crystals, 83 quadrupole couplings of various elements lay typically 10% from the measured ones, and within 25% four times in five, though small ones can be far off."}, "notes": ["The gradients are for atoms at rest. Vzz is the tensor's principal value of largest size. A coupling is the size of eQVzz/h, for the isotope's tabulated quadrupole moment Q (Stone, IAEA, INDC(NDS)-0833, 2021). A site's number counts its element's sites in the structure's order.", "The gradient at Ni is less sure than the known error says. In our repeats of gradients over 0.3 × 10²¹ V/m² that passed our other checks, our DFT code's and VASP's sizes differed by over a quarter at 17 of 48 sites of Ni and 12 of 44 of Ir, against 4% of all others."], "caution": "Some of these results are doubtful; see the notes after them.", "structure": {"cell": {"a": 11.696, "b": 3.604, "c": 8.019, "beta": 95.87}, "sites": [["Ni", "4i", 0.3306, 0, 0.6622], ["Pd", "2a", 0, 0, 0], ["Se", "4i", 0.0324, 0, 0.3154], ["Se", "4i", 0.305, 0, 0.3649], ["Se", "4i", 0.3512, 0, -0.0376]], "relaxed_in": "r²SCAN+rVV10", "starting_structure": "a calculated one from the Alexandria database"}, "values": {"sites": {"Ni": {"Vzz_1e21_V_per_m2": 0.7, "asymmetry": 0.51, "Vzz_axis": "at 43° to its shortest bond (to Se)", "isotope": "61Ni", "quadrupole_coupling_size_MHz": 2.76, "highest_NQR_line_MHz": 1.44}, "Pd": {"Vzz_1e21_V_per_m2": null}, "Se1": {"Vzz_1e21_V_per_m2": 6.59, "asymmetry": 0.37}, "Se2": {"Vzz_1e21_V_per_m2": 4.7, "asymmetry": 0.15}, "Se3": {"Vzz_1e21_V_per_m2": 7.53, "asymmetry": 0.56}}}, "ground_state": {"method": "r²SCAN+rVV10", "program": "our DFT code", "energy_above_hull_meV_per_atom": 11, "magnetic_order": "none"}, "notes_on_the_results": {"notes": ["In 10²¹ V/m², Vzz comes out as +2.25 (asymmetry 0.03) at Pd. That isn't given as a value, since it's what is left of large parts that cancel, on which our codes have disagreed.", "At Ni, a coarser mesh of k-points changes the gradient by 7%.", "By Löwdin's projections, Ni's d orbitals hold 8.68 electrons, and dxy + dx²−y² − (dxz + dyz)/2 − dz² is −0.02, with z along the axis of Vzz. These counts move charge from anions to cations, so they compare only between sites with like neighbours, and to about 0.03 electron. A positive imbalance makes Vzz more positive, but uneven p orbitals, which aren't counted, often outweigh it.", "At Se1, Se2 and Se3, a coarser mesh of k-points may change the gradient by up to a quarter, or by 0.04 × 10²¹ V/m² where it is small.", "The remaining notes are on the crystal's structure and ground state.", "The crystal's relaxation moved far from the starting structure."]}, "run_times": {"this_property": ["Our DFT code, r²SCAN+rVV10 single point with electric field gradients, 2 runs (9 atoms): 19 s (1,152 k-points) and 41 s (2,450 k-points) on 16 vCPUs (AMD EPYC).", "Our DFT code, r²SCAN+rVV10 single point (9 atoms, 588 k-points): 19 s on 16 vCPUs (AMD EPYC).", "Together these used 21 vCPU-minutes."]}}